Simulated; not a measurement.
{"film": "amorphous In–Ga–Zn oxide (In:Ga:Zn = 2:2:1)", "defect": "one added H", "method": "Plane-wave PAW DFT in VASP 6.6.1, with the potentials In_d, Ga_d_GW, Zn, O and H, at 450 eV, in a periodic amorphous cell of about 72 metal atoms, made self-consistent at the one k-point (¼, ¼, ¼). Each run begins with a rough one in PBEsol, which in a charged cell gives a BRMIX warning, as it starts from neutral atoms. Every run is a single point at a structure that r²SCAN relaxed in our DFT code, in a cell that a learned potential had quenched. A defect's structure is a minimum from a search about one site. It needn't be the lowest there, nor its charge the stable one. The cell has one defect for about 100 O, and a uniform background cancels any charge. Its O are matched to the perfect film's by the least movement, which also names any vacant site, and a distance from the defect is from the nearest of that site and its H. r²SCAN and LAK are meta-GGAs, and HSE06 is a screened hybrid. A shift is a core electron's binding energy, as XPS sees it, less its element's mean in the perfect cell. An initial-state shift has no hole, and is that of the depth of r²SCAN's 1s level, for the metals too. A shift with the hole comes from the cost in total energy of taking an electron from one atom's O 1s, In 3d, Ga 2p or Zn 2p shell and out of the cell, while the valence electrons relax, without spin, and the atoms and the other core electrons are held. That cost less the 1s level's depth is set against its mean over eight O, or two atoms of that metal, drawn at random from the perfect cell, and the difference is added to the initial-state shift. A defect's cell is aligned with the perfect one on the levels of the half of the atoms that lie furthest from the defect. The atoms described are any hydroxyl's O, the nearest metal to any H on metal and, where electrons are trapped, the nearby metal or pair of metals whose spheres gain most s electrons in r²SCAN. Beside an H, those must also match the metals that hold the electrons in our DFT code. If that leaves no O or no metal, the most changed one is added, which is that within 4 Å whose 1s level the defect moves most, up or down. In, Ga and Zn count as bonded to O within 2.65, 2.35 and 2.5 Å, and to H within 2.45, 2.2 and 2.25, and H to O within 1.3.", "film's_making": "The film is modelled by 8 cubic, periodic and stoichiometric cells of 168 atoms, with no surface and no hydrogen of their own. A learned potential cooled each from a melt, at 10 K/ps from 1,900 to 700 K, at no pressure. r²SCAN relaxed the cells to zero pressure, though a cube keeps a shear stress of about 1 GPa, and aged them: it put a vacancy (neutral, and +2) or a proton at each O, or a hydride beside each metal atom, relaxed, undid that and relaxed again, and kept any form that was over 0.04 eV lower with no O–O or metal–metal bond. A wider search can still find lower ones. A sputtered or ALD film isn't made so, and its structure may differ.", "known_errors": "An initial-state shift can have the wrong sign beside a defect: in our first 450 or so defects, r²SCAN's hole added 0.4 to 1.0 eV at a hydroxyl, and took 0.3 to 1.0 eV from a metal with trapped electrons, 0.2 ± 0.1 from a hydride's metal and 0.1 ± 0.2 from an O beside a vacancy. Beside a charged defect that was alone, with no free carriers, the shifts would be roughly 0.2 eV higher for each positive charge and lower for each negative one, which can be 100% of them, and that isn't added. The few drawn atoms leave the zero of the shifts with a hole unsure by about 0.04 eV, or 8% of a shift of 0.5 eV. In five defects' cells, a cutoff of 600 eV or four k-points moved r²SCAN's shifts by at most 0.01 eV, or 2% of their mean size. Between gases, such shifts were within about 5% of those of PySCF with all electrons, though each metal had only two or three gases. No larger cell was tried, and no second code has repeated a film.", "lab_check": "Against hydroxyls' measured O 1s shifts in eight crystalline hydroxides and oxyhydroxides, r²SCAN's were 14% (0.16 eV) off on average, mostly too small, which passes our bar of 25%. LAK's and HSE06's were 12% off. In amorphous InGaZnO₄, ZnGa₂O₄ and ZnAl₂O₄, seven separations of O 1s from a metal's line, less the same in that metal's own oxide, were 92% (0.23 eV) off in r²SCAN, which misses that bar, though the sources themselves scatter by 0.1 to 0.3 eV. The shifts of metal–metal bonds in GaSe and InSe had the right sign and were 33% too small, but are too few for a test. No shift at a vacancy or a hydride was checked.", "series": "XPS shifts: added H atoms in amorphous In–Ga–Zn oxide (In:Ga:Zn = 2:2:1)", "cell": {"name": "cell 3, site 164", "atoms_with_no_defect": "In28 Ga28 Zn14 O98", "side_Å": 12.84, "film's_density_g/cm³": 5.88}, "charge": "+1", "hydrogen_is": "a hydroxyl", "atoms_within_4_Å_of_the_defect_or_described_below,_by_their_numbers_in_this_cell,_xyz_in_Å": "H 168: 0.00 0.00 0.00; O 164: -0.34 -0.53 -0.75; O 138: 0.02 1.74 1.07; Zn 69: 0.87 0.11 -2.21; Zn 64: -1.81 1.53 0.55; In 11: -1.41 -2.30 -0.05; O 157: 2.09 1.25 -1.29; O 148: 2.34 -0.12 2.06; O 125: -3.13 0.13 0.35; O 122: -1.77 -1.73 2.00; In 18: 3.23 1.04 0.50; Ga 43: 0.89 3.29 0.59; In 5: 1.20 1.37 2.99; O 117: -1.17 2.95 -1.58; O 167: 2.63 -2.54 0.49; O 87: -0.14 -3.39 -1.49; O 83: -0.11 1.42 -3.47; Ga 46: -1.85 1.76 -2.81; O 93: 1.23 -1.43 -3.38; O 84: -2.38 1.63 2.62; O 121: 2.43 2.69 1.49", "atoms": [{"line": "O 1s of atom 164", "is": "a hydroxyl's O", "neighbours_(and_how_many_O_each_metal_has)": "Zn at 2.00 Å (4 O), In at 2.18 Å (6 O); H at 0.976 Å", "from_the_defect_Å": 0.98, "in_the_perfect_film": "Zn at 1.91 Å (4 O), Zn at 1.98 Å (3 O), In at 2.11 Å (6 O)", "moved_from_there_Å": 0.33, "initial-state_shift_in_r²SCAN_eV": 0.47, "of_which_the_change_from_the_perfect_film_eV": 1.09, "shift_with_the_hole_eV": {"r²SCAN": 1.23, "LAK": 1.36, "HSE06": 1.24}}, {"line": "Zn 2p of atom 69", "is": "the most changed metal within 4 Å", "neighbours": "O at 1.91, 1.97, 2.00 and 2.07 Å; nearest metal Ga at 3.11 Å", "from_the_defect_Å": 2.37, "in_the_perfect_film": "O at 1.91, 1.92, 2.02 and 2.12 Å; nearest metal Ga at 3.06 Å", "moved_from_there_Å": 0.2, "initial-state_shift_in_r²SCAN_eV": 0.2, "of_which_the_change_from_the_perfect_film_eV": 0.3, "shift_with_the_hole_eV": {"r²SCAN": 0.31, "LAK": 0.29, "HSE06": 0.37}}], "other_atoms_within_4_Å": {"columns": "the atom (and its neighbours), its distance from the defect in Å, its initial-state shift in r²SCAN, and the change in that from the perfect film, in eV", "rows": ["O 138 (InGaZn) 2.04 -0.22 0.22", "Zn 64 (4 O, was 3 O) 2.43 0.23 0.13", "In 11 (6 O) 2.69 0.18 0.17", "O 157 (InGaZn) 2.76 -0.11 0.01", "O 148 (In2Ga) 3.12 0.28 -0.01", "O 125 (InGaZn) 3.16 -0.15 0.22", "O 122 (In2Ga) 3.18 -0.46 0.03", "In 18 (5 O, was 4 O) 3.43 0.04 0.02", "Ga 43 (4 O) 3.46 -0.13 0.10", "In 5 (6 O) 3.50 0.36 0.10", "O 117 (InGaZn) 3.55 0.15 0.17", "O 167 (In2Zn) 3.69 -0.12 -0.03", "O 87 (In3Ga) 3.71 0.25 0.01", "O 83 (InGa2Zn) 3.75 0.82 0.20", "Ga 46 (4 O) 3.79 0.11 0.07", "O 93 (InGaZn) 3.87 0.74 0.12", "O 84 (In2GaZn, was In2Ga) 3.89 -0.12 0.29", "O 121 (In3Ga) 3.92 0.14 0.13"]}, "initial-state_shifts_in_r²SCAN_of_the_cell's_97_O_other_than_a_hydroxyl's": {"mean_change_from_the_perfect_film_of_the_12_within_4_Å_eV": 0.11, "greatest_eV": {"here": 0.98, "at_the_same_sites_in_the_perfect_film": 0.97}, "number_over_+0.8_eV": {"here": 3, "at_the_same_sites_in_the_perfect_film": 1}}, "rough_addition_to_the_shifts_beside_the_defect_if_it_were_alone,_with_no_background_or_free_carriers,_as_a_point_charge_in_the_film's_calculated_static_permittivity_eV": 0.21, "mean_seconds_for_one_hole_on_16_vCPUs,_with_the_last_two_starting_from_r²SCAN's_orbitals": {"the start in PBEsol": 290, "r²SCAN": 512, "LAK": 566, "HSE06": 2989}, "run_times": ["r²SCAN ground state, with core levels and field gradients, in VASP, 2 runs (168 to 169 atoms): 468 to 775 s each on 16 vCPUs (AMD EPYC).", "single points with a core hole in r²SCAN, then LAK, then HSE06, in VASP, 2 runs (169 atoms): 3,565 to 5,153 s each on 16 vCPUs (AMD EPYC, Intel Xeon).", "LAK ground state, with core levels and field gradients, in VASP (169 atoms): 685 s on 16 vCPUs (Intel Xeon).", "HSE06 ground state, with core levels and field gradients, in VASP (169 atoms): 4,514 s on 16 vCPUs (AMD EPYC)."]}